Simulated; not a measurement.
{"formula": "CaCu2F9", "space_group": "P321", "property": "dielectric response", "method": {"name": "PBEsol+U (U = 7 eV on Cu) perturbation theory, at 0 K", "program": "dft", "known_error": "In our tests of PBEsol on magnetic insulators, nearly all with a U, the electronic permittivity was typically 17% above the measured one (17 crystals, whose mean errors ran from 5 to 40%), and the static one typically 15% off, mostly too high, and at worst by about 43% (19, many measured at room temperature)."}, "notes": ["The remaining notes are on the crystal's structure and ground state.", "r²SCAN can choose the wrong magnetic order, or give one to a crystal that really has none."], "caution": "Some of these results are doubtful; see the notes after them.", "values": {"static_permittivity": null, "electronic_permittivity": null, "ionic_permittivity": null, "refractive_index": null, "principal_refractive_indices": null, "birefringence": null, "reflectance_below_the_gap": null, "electronic_polarisability_Å3_per_formula_unit": null, "static_permittivity_tensor": null, "electronic_permittivity_tensor": null, "born_charges_e": null, "infrared_active_frequencies_cm-1": null, "permittivity_that_each_adds": null, "other_optical_frequencies_cm-1": null, "highest_polar_longitudinal_frequency_cm-1": null}, "structure": {"cell": {"a": 4.911, "c": 7.19}, "sites": [["Ca", "1a", 0, 0, 0], ["Cu", "2d", "1/3", "2/3", 0.3521], ["F", "3f", 0.6365, 0, 0.5], ["F", "6g", 0.0352, 0.365, 0.2032]], "relaxed_in": "r²SCAN", "starting_structure": "a calculated one, made by putting other elements into a structure from the Materials Project or the Crystallography Open Database and relaxing it with the learned potential PET-OMat"}, "ground_state": {"method": "r²SCAN", "program": "dft", "energy_above_hull_meV_per_atom": 77, "magnetic_order": "antiferromagnetic"}, "notes_on_the_results": {"notes": ["Those differ slightly, which adds to the error of any difference between the runs, and can by itself fail a check.", "No permittivity is given. In r²SCAN the gap is under 0.3 eV, so the crystal was relaxed again in PBEsol+U, with a U of 7 eV on Cu. These results are for that crystal, and the structure that is given is the one from which it began. The new cell is 1.8% larger. In PBEsol+U the crystal has no gap, so it screens a steady field completely.", "The remaining notes are on the crystal's structure and ground state.", "In its magnetic order, a distortion strains the crystal by up to 2.0% and shifts atoms by up to 0.06 Å, which is averaged out in the structure that is given.", "Without a U, the gap in r²SCAN of a compound with moments on an open d shell can be several times too narrow."]}, "run_times": {"this_property": ["PBEsol+U single point, 9 runs (24 atoms, spin-polarised): from 17 s to 52 s (both of those: 32 k-points) on 4 vCPUs (Intel Xeon), summing to 4.0 min.", "PBEsol+U single point (24 atoms, 280 k-points, spin-polarised): 31 s on 16 vCPUs (AMD EPYC).", "PBEsol+U search for the lowest filling of the orbitals, 2 runs (24 atoms, 12 k-points, spin-polarised, light settings): 24 s to 2.0 min each on 4 vCPUs (Intel Xeon).", "PBEsol+U single point, 3 runs (24 atoms, 32 k-points, spin-polarised): 59 to 63 s each on 4 vCPUs (Intel Xeon), summing to 3.0 min.", "PBEsol+U relaxation (24 atoms, 144 k-points, spin-polarised, 12 steps): 94 s on 16 vCPUs (Intel Xeon).", "PBEsol+U single point with band energies (24 atoms, 280 k-points, bands at 218 k-points, spin-polarised): 62 s on 16 vCPUs (AMD EPYC).", "Together these used 87 vCPU-minutes."]}}